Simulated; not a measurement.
{"formula": "Y2ScZrSb2", "space_group": "Immm", "property": "magnetic ground state among collinear orders", "method": {"name": "r²SCAN+rVV10", "program": "dft", "known_error": "On metals with no moment on V to Ni or in an f shell in our tests, it told rightly whether a magnet has a net moment or is an antiferromagnet in 4 of 7, gave moments to 7 of 18 that have no magnetic order, and made weak magnets' moments several times too large. Its competing phases and elements may have used any of our builds. Put on one zero, their energies agreed within 0.13 meV per atom in nine of ten, but about one magnetic run in fifty ended in another state."}, "notes": ["The moments are spins alone, and a site's is that within a sphere whose radius is about 0.4 of its atom's shortest bond.", "The values with spin–orbit coupling rest on a further run, with no atom moved and the spins started along c. All the others leave it out.", "r²SCAN+rVV10 can give a metal moments that are too large, or that the real one lacks, and can choose the wrong order."], "caution": "Some of these results are doubtful; see the notes after them.", "structure": {"cell": {"a": 4.296, "b": 4.339, "c": 16.403}, "sites": [["Y", "4i", 0, 0, 0.324], ["Sc", "2b", 0, 0.5, 0.5], ["Zr", "2d", 0.5, 0, 0.5], ["Sb", "4i", 0, 0, 0.1324]], "relaxed_in": "r²SCAN+rVV10", "starting_structure": "a calculated one from the Open Quantum Materials Database"}, "values": {"magnetic_order": "antiferromagnetic", "kind_of_order_is_decided_in_this_method": true, "net_moment_μB_per_formula_unit": 0.0, "site_moments_μB": {"Zr": [0.91, -0.91]}, "with_spin_orbit": {"sizes_of_spin_moments_μB": {"Zr": 0.92}}, "without_it_on_the_same_k_points": {"sizes_of_spin_moments_μB": {"Zr": 0.92}}, "list_of_orders": [{"order": "the ground state's order (spins opposed in all of the bridged Zr–Zr pairs at 4.31 Å and all of the other Zr–Zr pairs at 4.32 Å)", "energy_meV_per_magnetic_atom": -18.2}, {"order": "parallel spins (0.5 μB on Sc and 0.7 μB on Zr)", "energy_meV_per_magnetic_atom": 0}, {"order": "spins opposed in none of the bridged Zr–Zr pairs at 4.31 Å, none of the other Zr–Zr pairs at 4.32 Å and all of the Sc–Zr pairs at 8.20 Å (0.5 μB on Sc and 0.7 μB on Zr)", "energy_meV_per_magnetic_atom": 1.1}]}, "ground_state": {"method": "r²SCAN+rVV10", "program": "dft", "energy_above_hull_meV_per_atom": 27}, "notes_on_the_results": {"notes": ["By their coarse meshes of k-points, the list's energies can be several meV off.", "Spins are opposed in all of the Zr–Zr pairs at 4.30 Å and in all at 4.34 Å. The spins form alternating (110) layers, 3.1 Å apart.", "This is the lowest state found from 12 collinear starts. The list's distances and energies, per Zr, are from rougher runs with fewer k-points, on the structure relaxed from parallel spins. With the two compared states relaxed and with the full k-points, this state lies 18.9 meV per Zr below parallel spins. The list leaves out further states, from +7.5 up."]}}